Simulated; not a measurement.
{"formula": "Ta3Al2C", "space_group": "P4_132", "property": "core-level binding energy in X-ray photoemission", "of": {"line": "Ta 4f7/2"}, "method": {"name": "HSE06 without the valence electrons' spin–orbit coupling, with a core electron lifted to the Fermi level on one atom in a supercell of 48 atoms, and the valence electrons relaxed (ΔSCF)", "program": "dft", "known_error": "In our tests without moments, this calculation in HSE06 put 15 measured lines of elements past Ti too low by 0.4 to 2.8 eV, so only differences between one element's crystals should be set against measurements."}, "notes": ["By the DFT code's own estimate, its PAW data for the atom with the hole could move these energies by up to 0.25 eV.", "The energies are the calculation's own, with no measured line to set their scale. In the supercell, the DFT code's search for a lower state of the electrons was off. Satellites, vibrations and surfaces are left out."], "values": {"binding_energy_from_the_fermi_level_eV": 22.51, "counted_from": "the Fermi level"}, "structure": {"cell": {"a": 7.059}, "sites": [["Ta", "12d", 0.125, 0.2049, 0.4549], ["Al", "8c", 0.0704, 0.0704, 0.0704], ["C", "4a", 0.375, 0.375, 0.375]], "relaxed_in": "r²SCAN", "starting_structure": "a calculated one from the Materials Project"}, "ground_state": {"method": "r²SCAN", "program": "dft", "energy_above_hull_meV_per_atom": 0, "magnetic_order": "none"}, "notes_on_the_results": {"notes": ["The same calculation in plain r²SCAN gives 23.09 eV. Part of that difference is the core's own, and alike in all of the element's crystals."]}, "run_times": {"this_property": ["HSE06 single point (24 atoms, 128 k-points): 3.0 min on 16 vCPUs (AMD EPYC).", "HSE06 ΔSCF core-level binding energy from a ground state and a spin-polarised core-hole run (48 atoms, 4×4×4 k-mesh): 37 min on 32 vCPUs (AMD EPYC).", "r²SCAN single point (24 atoms, 128 k-points): 12 s on 4 vCPUs (AMD EPYC).", "r²SCAN ΔSCF core-level binding energy from a ground state and a spin-polarised core-hole run (48 atoms, 4×4×4 k-mesh): 2.7 min on 16 vCPUs (AMD EPYC).", "Together these used 21 vCPU-hours."]}}